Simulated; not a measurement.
{"formula": "CsPb2BiBr8", "space_group": "P2/m", "property": "refractive index and optical absorption", "method": {"name": "r²SCAN with spin–orbit coupling, by independent particles, with the shift that would give HSE06's gap without the coupling, and without excitons, local fields or phonons", "program": "dft", "known_error": "In our tests it missed 15 measured gaps of compounds of Tl, Pb or Bi by 0.4 eV on average, mostly too low, and eight refractive indices were 4% too high."}, "notes": ["Each transition is smeared by 0.1 eV, which limits how well an onset is placed.", "If this is a halide perovskite, its gap with the coupling is far too narrow: in our tests by 0.5 eV with germanium, and in static cubic cells by 1.1 to 2.1 with tin and 1.5 with lead.", "The remaining notes are on the crystal's structure and ground state.", "Without spin–orbit coupling, the gap in r²SCAN+rVV10 of a compound of Pb, Bi or Po can be far wider than the real one, as it is in PbTe and Bi₂Te₃.", "With spin–orbit coupling a gap in r²SCAN+rVV10 is usually too narrow, so it needn't be nearer the real one than the gap without."], "structure": {"cell": {"a": 6.974, "b": 9.379, "c": 7.022, "beta": 90.56}, "sites": [["Cs", "1a", 0, 0, 0], ["Pb", "2l", 0.5, 0.2502, 0.5], ["Bi", "1b", 0, 0.5, 0], ["Br", "2m", 0.2555, 0, 0.584], ["Br", "2n", 0.2306, 0.5, 0.6568], ["Br", "4o", 0.2635, 0.2917, 0.1427]], "relaxed_in": "r²SCAN+rVV10", "starting_structure": "a calculated one from the Alexandria database"}, "values": {"refractive_index_at_long_wavelengths": 2.2, "electronic_permittivity": 4.85, "refractive_index_at_589_nm": 2.48, "refractive_index_at_589_nm_by_polarisation": {"at 44° from a": 2.39, "along b": 2.4, "at 45° from c": 2.64}, "birefringence_at_long_wavelengths": 0.149, "birefringence_at_589_nm": 0.252, "abbe_number": null, "onset_of_direct_absorption_at_1_per_μm_eV": 2.35, "onset_above_band_gap_eV": 0.25, "onset_of_direct_absorption_at_10_per_μm_eV": 2.59, "direct_absorption_at_589_nm_per_μm": 0, "efficiency_of_an_ideal_solar_cell_0.5_μm_thick_by_direct_absorption_percent": 13.3}, "ground_state": {"method": "r²SCAN+rVV10", "program": "dft", "energy_above_hull_meV_per_atom": 91, "magnetic_order": "none"}, "notes_on_the_results": {"notes": ["Every transition is moved up by 0.40 eV, which without the coupling would make the least direct gap 3.15 eV, as in HSE06. The coupling narrows r²SCAN's least direct gap by 0.80 eV, to 1.95 eV, which the shift makes 2.35 eV. It narrows r²SCAN's band gap by 0.80 eV, and the same change turns the 2.90 eV in HSE06 into 2.10 eV.", "Some polarisation reaches 1 per μm at 2.35 eV, and at 2.47 eV all of them do, a spread of 0.12 eV. The first polarisation lies at 19° from c and the last at 14° from a, 85° apart.", "Up to 9 eV, the mean ε₂, smoothed by 0.1 eV, has peaks of 3.1 at 2.8 eV, 6.0 at 4.1 eV and 4.4 at 6.1 eV.", "The mean index rises by 0.4329 from 656 to 486 nm, for an Abbe number of 3.4, which doesn't count, since the crystal absorbs at or near those wavelengths.", "Sunlight (AM1.5G) offers 12.5 mA/cm² above the band gap of 2.10 eV, of which a film 500 nm thick on a mirror, with no reflection at its front, absorbs 8.1 by direct transitions. With only the radiative loss of a perfect absorber with that gap, a film's efficiency would be 13.3%.", "Without the coupling, by the same functional and shift, absorption would reach 1 per μm at 3.15 eV, which is 0.25 eV above its band gap of 2.90 eV; the spread between polarisations would be 0.18 eV; the index at 589 nm would be 2.25; the Abbe number would be 10.2; a film's efficiency would be 2.8%."]}, "run_times": {"this_property": ["r²SCAN single point, 2 runs (12 atoms): 5 s (24 k-points) and 10 s (96 k-points) on 4 vCPUs (AMD EPYC).", "r²SCAN single point with band energies, 2 runs (12 atoms, 24 k-points): 11 s (bands at 43 k-points) and 16 s (bands at 65 k-points) on 16 vCPUs (Intel Xeon).", "HSE06 single point with band energies (12 atoms, 24 k-points, bands at 6 k-points): 11 s on 16 vCPUs (AMD EPYC).", "r²SCAN+SOC single point with band energies (12 atoms, 24 k-points, with a search for the band edges over many further k-points): 18 s on 16 vCPUs (Intel Xeon).", "r²SCAN+SOC single point with independent-particle optics (12 atoms, 64 k-points, 512-point k-mesh for the optics, 264 bands): 8.3 min on 16 vCPUs (Intel Xeon).", "r²SCAN single point with independent-particle optics (12 atoms, 64 k-points, 512-point k-mesh for the optics, 132 bands): 66 s on 16 vCPUs (Intel Xeon).", "r²SCAN single point with independent-particle optics (12 atoms, 36 k-points, 18-point k-mesh for the optics, 132 bands, k·p interpolation between the k-points): 39 s on 4 vCPUs (AMD EPYC).", "Together these used 2.8 vCPU-hours."]}}